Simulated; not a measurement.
{"formula": "Nb3Sb2Te5", "space_group": "I-43m", "property": "Bader charges", "method": {"name": "r²SCAN, with Bader's analysis of the density", "program": "our DFT code", "known_error": "In our tests on over 100 crystals, our DFT code's and VASP's mean charges of an element differed by 0.01 e in the median, and by about 0.3 e at most, in perchlorates, where our DFT code's match a calculation with all the electrons."}, "notes": ["Sites are numbered by element in the order of the structure's list, and are given only where an element's atoms differ by 0.05 e or more.", "A Bader charge is not an oxidation state: in a salt it's usually smaller, and in an alloy it also counts how the atoms share the space.", "Our own script averages the atoms' charges, and gives any maximum of the density on a bond between two like atoms of a non-metal or metalloid to those atoms.", "The values leave out spin–orbit coupling."], "caution": "The crystal's structure or ground state is in some doubt; see the notes after the results.", "structure": {"cell": {"a": 9.892}, "sites": [["Nb", "12e", 0.3429, 0, 0], ["Sb", "8c", 0.1659, 0.1659, 0.1659], ["Te", "8c", 0.3368, 0.3368, 0.3368], ["Te", "12d", 0.25, 0.5, 0]], "relaxed_in": "r²SCAN", "starting_structure": "a calculated one from the Materials Project"}, "values": {"mean_charges_e": {"Nb": 1.08, "Sb": -0.17, "Te": -0.58}, "charges_of_unlike_sites_e": {"Te1": -0.47, "Te2": -0.66}, "mean_basin_volumes_Å3": {"Nb": 15.5, "Sb": 26.0, "Te": 28.7}}, "ground_state": {"method": "r²SCAN", "program": "our DFT code", "energy_above_hull_meV_per_atom": 6, "magnetic_order": "none"}, "notes_on_the_results": {"notes": ["The remaining notes are on the crystal's structure and ground state.", "Without spin–orbit coupling, a narrow gap in r²SCAN of a compound of Sb, Te, Hg or Tl can be too wide as well as too narrow."]}, "run_times": {"this_property": ["Our DFT code, r²SCAN single point with Bader charges (20 atoms, 5×5×5 k-mesh): 47 s on 4 vCPUs (AMD EPYC)."]}}